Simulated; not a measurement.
{"subject": "SiGe with Pb on 3.12% of the Ge sites (7.3×10²⁰ cm⁻³)", "series": ["Dopants on 3.12% of the Ge sites of SiGe (7.3×10²⁰ cm⁻³)", "Pb on Ge in SiGe"], "host": {"name": "SiGe", "space_group": "F-43m", "conventional_vectors_ang": {"a": [5.547, 0.0, 0.0], "b": [0.0, 5.547, 0.0], "c": [0.0, 0.0, 5.547]}, "about": "Its lattice was relaxed beforehand in our DFT code, with r²SCAN. It's an ordered model of an alloy whose real crystals are usually disordered.", "conduction_edge_at": "0.83 of the way from Γ to X", "valence_edge_at": "Γ"}, "cell": {"about": "One neutral dopant in a periodic cell with the undoped lattice, so the dopants form an ordered array, all of them substitutional, with no pairs, clusters or compensating defects. It doesn't show whether so much can be dissolved, or how much of it would be active in a real sample. In particular, one neutral dopant can't form a negative DX centre by taking another's electron.", "formula": "Ge31Si32Pb", "nearest_dopants_apart_ang": 11.1, "vectors_ang": [[11.094, 0.0, 0.0], [0.0, 11.094, 0.0], [0.0, 0.0, 11.094]]}, "structure": {"method": "r²SCAN in VASP 6.6.1 (our patched build), on a k-mesh of 3×3×3, through Γ, with our own optimiser. PBEsol first relaxed 6 starts with no symmetry in a cell of 64 atoms: the dopant on its site, with its neighbours moved out or in, with a bond broken in either of two ways, and shaken. r²SCAN then relaxed the lowest few there, each with the symmetry that it nearly had, and the best once more with no symmetry and a bond stretched. A form with less symmetry is taken only if it's lower by about 0.03 eV. In r²SCAN, a dopant whose valence differs from the replaced atom's began with a moment, and unless one is given lost it, or was lower without it. A hybrid's own relaxation, which wasn't run, might trap a carrier that this leaves free.", "site": "Ge site, beside 4 Si", "point_group": "-43m", "keeps_the_site's_symmetry": true, "dopant's_move_ang": 0.0, "bonds_ang": ["Si 2.572", "Si 2.572", "Si 2.572", "Si 2.572"], "the_replaced_atom's_bonds_ang": ["Si 2.402", "Si 2.402", "Si 2.402", "Si 2.402"], "atoms_near_the_dopant_ang": ["Pb 0.000 0.000 0.000", "Si -1.485 -1.485 1.485", "Si -1.485 1.485 -1.485", "Si 1.485 -1.485 -1.485", "Si 1.485 1.485 1.485", "Ge 0.001 2.802 2.802", "Ge -0.001 2.802 -2.802", "Ge -0.001 -2.802 2.802", "Ge 0.001 -2.802 -2.802", "Ge 2.802 0.001 2.802", "Ge 2.802 -0.001 -2.802", "Ge 2.802 2.802 0.001", "Ge 2.802 -2.802 -0.001", "Ge -2.802 -0.001 2.802", "Ge -2.802 0.001 -2.802", "Ge -2.802 2.802 -0.001", "Ge -2.802 -2.802 0.001"]}, "lattice_strain": {"method": "r²SCAN in VASP 6.6.1 (our patched build): the doped cell's stress, less the undoped cell's and corrected for the plane waves' cutoff and the forces left on its atoms, over the host's stiffness. This is the strain that would free the cell, to first order, averaged over the dopant's orientations. It includes the free carriers' own effect. The bands below are at the undoped lattice, and the gap's further change is the undoped host's under this strain, in r²SCAN.", "known_error": "Against measured lattices, for 17 dopants in Si, Ge, diamond, GaAs, GaSb and two oxides, the median error in the strain over the dopants' density was 0.25 Å³, or 9%, with every sign right, which passed our check. In those oxides, Nb's in SrTiO₃ was 1% too large, and Sn's in In₂O₃ 37% too small. It has no layered host.", "mean_linear_strain_percent": 0.338, "linear_strain_over_the_dopants'_density_ang3": 4.61, "gap's_further_change_eV": 0.016}, "bands": {"method": "Each method is a self-consistent run in VASP 6.6.1 (our patched build) on the structure above, with a Gaussian smearing of 0.08 eV and no spin–orbit coupling. Our own script unfolds its orbitals by projecting them on the host's Bloch states. A doped cell's band edge is where most of the weight of the host's edge state has gone, so the dopant's own states may lie in the gap beyond it. Where the dopant splits degenerate states, an edge or valley is the mean of those that fold onto one k-point of the cell. Changes are from the same cell with no dopant, and an edge's own shift is against the mean potential at the cores of the host's atoms beyond the dopant's neighbours. A share on an atom is that of the weight within all the atoms' spheres. Carriers count as free where over half of their orbital (or 35%, if that gives a whole number of them) lies on the host's few states nearest the edge, or nearly all on its nearest dozen, and the edge itself holds some. Two filled orbitals that share one such state evenly count as one. The plane waves reach 330 eV, with the PAW files Ge_GW, Pb_d_GW and Si_GW. HSE06 takes Pb_d for the dopant. The array folds host states near the conduction edge onto each other, and the dopant's self-consistent potential mixes them. The scattering potential is the root-mean-square matrix element between those that first become nearly level, about 0.04 eV from the edge and 0.57 Å⁻¹ apart, times the cell's volume. Where a second band is nearly level at the same wavevector, the mean includes the element with it too, which may be zero by symmetry. In the Born approximation the rate of scattering between them goes as its square. It isn't a mobility, and says nothing of scattering between other states. It's left out where the dopant mixes them strongly with further levels.", "known_error": "For 11 isovalent dopants in tetrahedral hosts and In₂O₃, HSE06's change of gap, with the lattice free, always had the measured sign, and a median error of 0.02 eV, or 18% (15 to 34% in the meta-GGAs). It missed our check on the differences between one host's dopants. In our tests on F in ZnO and Al in Si, a cutoff of 620 eV with finer grids moved the meta-GGAs' change of gap, Fermi level and mass by at most 1%. For Al in 54 atoms of Si, a finer k-mesh moved HSE06's by 3%, 1% and under 1%. The array's shape matters. For 147 dopants in two shapes of cell, scaled to one concentration, r²SCAN's change of gap differed by a median of 0.012 eV (28% of it), and for one in ten by over 0.04 eV, or more than its own size.", "HSE06, a screened hybrid": {"k_mesh": "2×2×2, shifted off Γ", "spin": "It was run without spin.", "outcome": "It gives no free carriers.", "undoped_gap_eV": 1.091, "gap_change_eV": -0.05, "conduction_edge": {"shift_eV": -0.001, "weight_kept_percent": 99, "on_the_dopant_percent": 1.9}, "valence_edge": {"shift_eV": 0.049, "weight_kept_percent": 97, "on_the_dopant_percent": 3.6}, "gap_between_the_cell's_filled_and_empty_bands_at_the_k_points_run_eV": 1.035, "next_valleys": [{"band": "conduction", "at": "L", "from_the_edge_when_undoped_eV": 0.427, "change_eV": 0.01}], "conduction_band_at_the_level_that_one_electron_for_each_dopant_would_reach": {"slope_over_the_undoped_band's": 1.0, "at_each_pair_of_k_points": [1.0, 0.99, 1.02, 1.0], "with_only_the_seven_nearest_put_down_to_the_array": 1.0, "with_the_array's_own_slowing": 0.98, "weight_kept_percent": 96, "on_the_dopant_percent": 1.9, "mostly_in_its_shell": "s", "on_the_replaced_atom_when_undoped_percent": 1.7}}, "r²SCAN, a meta-GGA": {"k_mesh": "6×6×6, shifted off Γ", "spin": "It was run without spin.", "outcome": "It gives no free carriers.", "undoped_gap_eV": 0.774, "gap_change_eV": -0.048, "conduction_edge": {"shift_eV": 0.0, "weight_kept_percent": 98, "on_the_dopant_percent": 2.1}, "valence_edge": {"shift_eV": 0.048, "weight_kept_percent": 97, "on_the_dopant_percent": 3.6}, "gap_between_the_cell's_filled_and_empty_bands_at_the_k_points_run_eV": 0.715, "next_valleys": [{"band": "conduction", "at": "L", "from_the_edge_when_undoped_eV": 0.421, "change_eV": 0.008}], "conduction_band_at_the_level_that_one_electron_for_each_dopant_would_reach": {"slope_over_the_undoped_band's": 1.0, "at_each_pair_of_k_points": [0.99, 0.99, 1.02, 1.0], "with_only_the_seven_nearest_put_down_to_the_array": 1.0, "with_the_array's_own_slowing": 0.97, "weight_kept_percent": 96, "on_the_dopant_percent": 2.1, "mostly_in_its_shell": "s", "on_the_replaced_atom_when_undoped_percent": 1.6}}, "TASK, a meta-GGA made for band gaps": {"k_mesh": "6×6×6, shifted off Γ", "spin": "It was run without spin.", "outcome": "It gives no free carriers.", "undoped_gap_eV": 1.105, "gap_change_eV": -0.056, "conduction_edge": {"shift_eV": -0.004, "weight_kept_percent": 98, "on_the_dopant_percent": 2.3}, "valence_edge": {"shift_eV": 0.052, "weight_kept_percent": 97, "on_the_dopant_percent": 3.6}, "gap_between_the_cell's_filled_and_empty_bands_at_the_k_points_run_eV": 1.011, "next_valleys": [{"band": "conduction", "at": "L", "from_the_edge_when_undoped_eV": 0.541, "change_eV": 0.009}], "conduction_band_at_the_level_that_one_electron_for_each_dopant_would_reach": {"slope_over_the_undoped_band's": 1.0, "at_each_pair_of_k_points": [1.0, 0.99, 1.02, 1.0], "with_only_the_seven_nearest_put_down_to_the_array": 1.0, "with_the_array's_own_slowing": 0.97, "weight_kept_percent": 94, "on_the_dopant_percent": 2.4, "mostly_in_its_shell": "s", "on_the_replaced_atom_when_undoped_percent": 1.6}}, "LAK, a meta-GGA made for gaps and bonding": {"k_mesh": "6×6×6, shifted off Γ", "spin": "It was run without spin.", "outcome": "It gives no free carriers.", "undoped_gap_eV": 1.112, "gap_change_eV": -0.054, "conduction_edge": {"shift_eV": -0.001, "weight_kept_percent": 98, "on_the_dopant_percent": 2.2}, "valence_edge": {"shift_eV": 0.054, "weight_kept_percent": 97, "on_the_dopant_percent": 3.8}, "gap_between_the_cell's_filled_and_empty_bands_at_the_k_points_run_eV": 1.056, "next_valleys": [{"band": "conduction", "at": "L", "from_the_edge_when_undoped_eV": 0.451, "change_eV": 0.006}], "conduction_band_at_the_level_that_one_electron_for_each_dopant_would_reach": {"slope_over_the_undoped_band's": 1.0, "at_each_pair_of_k_points": [1.0, 0.99, 1.02, 1.0], "with_only_the_seven_nearest_put_down_to_the_array": 1.0, "with_the_array's_own_slowing": 0.97, "weight_kept_percent": 96, "on_the_dopant_percent": 2.2, "mostly_in_its_shell": "s", "on_the_replaced_atom_when_undoped_percent": 1.7}, "scattering_potential_for_electrons_eV_ang3": 4.0}, "agreement": "The methods agree on the number of free carriers. At the undoped lattice the gap narrows in HSE06, r²SCAN, TASK and LAK."}, "run_times": ["PBEsol relaxation of a doped cell in VASP, 6 runs (64 atoms): 205 to 351 s each on 8 vCPUs (AMD EPYC).", "r²SCAN relaxation of a doped cell in VASP (64 atoms): 345 s on 16 vCPUs (Intel Xeon).", "r²SCAN relaxation of a doped cell in VASP (64 atoms): 590 s on 32 vCPUs (Intel Xeon).", "r²SCAN stress of the doped cell in VASP (64 atoms): 607 s on 16 vCPUs (AMD EPYC).", "r²SCAN stress of the undoped cell in VASP (64 atoms): 574 s on 16 vCPUs (AMD EPYC).", "r²SCAN bands of the doped cell in VASP (64 atoms): 692 s on 16 vCPUs (AMD EPYC).", "r²SCAN bands of the undoped cell in VASP (64 atoms): 574 s on 16 vCPUs (AMD EPYC).", "TASK bands of the doped cell in VASP (64 atoms): 428 s on 16 vCPUs (AMD EPYC).", "TASK bands of the undoped cell in VASP (64 atoms): 514 s on 16 vCPUs (AMD EPYC).", "LAK bands of the doped cell in VASP (64 atoms): 732 s on 16 vCPUs (Intel Xeon).", "LAK bands of the undoped cell in VASP (64 atoms): 354 s on 16 vCPUs (AMD EPYC).", "HSE06 bands of the doped cell in VASP (64 atoms): 1,266 s on 32 vCPUs (Intel Xeon).", "HSE06 bands of the undoped cell in VASP (64 atoms): 912 s on 32 vCPUs (AMD EPYC)."]}